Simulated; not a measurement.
{"film": "amorphous In–Ga oxide (In:Ga = 3:1)", "defect": "one H in an oxygen vacancy", "method": "Plane-wave PAW DFT in VASP 6.6.1, with the potentials In_d, Ga_d_GW, Zn, O and H, at 450 eV, in a periodic amorphous cell of about 72 metal atoms, made self-consistent at the one k-point (¼, ¼, ¼). Each run begins with a rough one in PBEsol, which in a charged cell gives a BRMIX warning, as it starts from neutral atoms. Every run is a single point at a structure that r²SCAN relaxed in our DFT code, in a cell that a learned potential had quenched. A defect's structure is a minimum from a search about one site. It needn't be the lowest there, nor its charge the stable one. The cell has one defect for about 100 O, and a uniform background cancels any charge. Its O are matched to the perfect film's by the least movement, which also names any vacant site, and a distance from the defect is from the nearest of that site and its H. r²SCAN and LAK are meta-GGAs, and HSE06 is a screened hybrid. A hyperfine coupling, as ESR or ENDOR sees it, is between the cell's one unpaired electron and a nucleus, with the atoms at rest, scalar relativity and no spin–orbit coupling. It has an isotropic (Fermi contact) part and a dipolar one, and its principal values include both. The core's polarisation is included for O, and left out for the metals. The nuclear g-factors are 5.586 for ¹H, −0.758 for ¹⁷O, 1.231 for ¹¹⁵In, 1.344 for ⁶⁹Ga and 0.350 for ⁶⁷Zn, from PySCF's table. An atom's spin is that within its own sphere, so the atoms' spins add up to less than one, and H's small sphere holds only about 37% of a neutral H atom's. The spread is the share of the atoms over which the spin lies, by the participation ratio of their spins' sizes. The pattern's standard deviation is that in field of all the ESR lines together, resolved splittings included, from the couplings of all the cell's In, Ga and H, taken as those isotopes, over all directions, at a g of 2 and in a much greater field. It isn't one line's width, and where one nucleus gives most of it, ESR may see separate lines. In, Ga and Zn count as bonded to O within 2.65, 2.35 and 2.5 Å, and to H within 2.45, 2.2 and 2.25, and H to O within 1.3.", "film's_making": "The film is modelled by 8 cubic, periodic and stoichiometric cells of 180 atoms, with no surface and no hydrogen of their own. A learned potential cooled each from a melt, at 10 K/ps from 1,900 to 700 K, at no pressure. r²SCAN relaxed the cells to zero pressure, though a cube keeps a shear stress of about 1 GPa, and aged them: it put a vacancy (neutral, and +2) or a proton at each O, or a hydride beside each metal atom, relaxed, undid that and relaxed again, and kept any form that was over 0.04 eV lower with no O–O or metal–metal bond. A wider search can still find lower ones. A sputtered or ALD film isn't made so, and its structure may differ.", "known_errors": "Such a form is almost never the stable one, and many sites have none. Of about 2,100, 99% lay over the mean of the two neighbouring charges in HSE06, and a neutral H atom by 1.7 to 3.2 eV. In eight small radicals in r²SCAN, each element's largest principal values were on average within 3% of those of PySCF with all electrons. In another, whose spin lies in a p orbital of O, r²SCAN's isotropic part there was 50% too large, and HSE06's 4%. At a Zn with spin in its d shell, the core's term that is left out can exceed the isotropic coupling. In six defects' cells in r²SCAN, four k-points moved the largest isotropic coupling by at most 3%, though in three the gap closed, so a larger cell, which wasn't tried, might not hold the electron so. LAK's and HSE06's values are at r²SCAN's structure, and would differ at their own. No second code has repeated a film.", "lab_check": "Against the largest principal values at ten nuclei, of interstitial Zn in ZnSe, H in CaF₂, muonium in MgO and the radicals ZnH, GaO and InO, HSE06's median miss was 5%, with eight within 30%, which passes our bars of 15% and three quarters. r²SCAN's was 5%, and LAK's 6%. But the only Ga and In among them, in GaO and InO, were 46 and 68% too small in HSE06, 30 and 44% in r²SCAN, and 10 and 12% in LAK. We found no measured coupling of a vacancy, or in a film.", "series": "Hyperfine couplings: single H atoms in oxygen vacancies in amorphous In–Ga oxide (In:Ga = 3:1)", "cell": {"name": "cell 7, site 156", "atoms_with_no_defect": "In54 Ga18 O108", "side_Å": 13.26, "film's_density_g/cm³": 6.51}, "charge": "0", "hydrogen_is": "H on metal", "metals_about_the_vacant_site_in_the_perfect_film": "In4", "about_this_form": ["In r²SCAN this form's highest filled level lies over the conduction edge or within 0.3 eV of it, so in a larger cell the band may take its electrons."], "electrons": "one more than O²⁻, OH⁻, H⁻ and H₂ need", "spin's_spread": {"r²SCAN": 0.061, "LAK": 0.049, "HSE06": 0.042}, "atom_with_the_most_spin_in_its_sphere": {"r²SCAN": "In 9", "LAK": "In 9", "HSE06": "In 9"}, "nuclei,_which_are_any_H_and_the_atoms_with_the_most_spin_or_contact_density": [{"nucleus": "¹H of atom 179", "neighbours_(and_how_many_O_each_metal_has)": "In at 1.87 Å (5 O), In at 1.92 Å (5 O); nearest O at 2.31 and 2.58 Å", "spin_in_s,_p_and_d": {"r²SCAN": "0.007 0.000 0.000", "LAK": "0.005 0.000 0.000", "HSE06": "0.005 0.000 0.000"}, "isotropic_coupling_MHz": {"r²SCAN": 27.0, "LAK": 20.7, "HSE06": 20.0}, "principal_values_MHz": {"r²SCAN": [25.9, 26.3, 28.9], "LAK": [19.5, 19.9, 22.8], "HSE06": [18.7, 19.1, 22.2]}}, {"nucleus": "¹¹⁵In of atom 9", "neighbours": "O at 2.17, 2.24, 2.24, 2.24 and 2.31 Å; nearest metal Ga at 2.96 Å", "from_the_defect_Å": 1.95, "in_the_perfect_film": "O at 2.05, 2.13, 2.17, 2.22, 2.30 and 2.31 Å; nearest metal Ga at 2.93 Å", "moved_from_there_Å": 0.13, "spin_in_s,_p_and_d": {"r²SCAN": "0.125 0.057 0.005", "LAK": "0.141 0.068 0.003", "HSE06": "0.156 0.060 0.007"}, "isotropic_coupling_MHz": {"r²SCAN": 3933, "LAK": 4155, "HSE06": 4467}, "principal_values_MHz": {"r²SCAN": [3871, 3873, 4055], "LAK": [4080, 4082, 4302], "HSE06": [4397, 4399, 4604]}}, {"nucleus": "¹⁷O of atom 114", "neighbours_(and_how_many_O_each_metal_has)": "In at 2.13 Å (6 O), In at 2.17 Å (5 O), In at 2.19 Å (5 O), In at 2.27 Å (6 O)", "from_the_defect_Å": 3.29, "in_the_perfect_film": "In at 2.13 Å (6 O), In at 2.13 Å (6 O), In at 2.20 Å (7 O), In at 2.24 Å (6 O)", "moved_from_there_Å": 0.12, "spin_in_s,_p_and_d": {"r²SCAN": "0.005 0.034 0.000", "LAK": "0.005 0.038 0.000", "HSE06": "0.006 0.036 0.000"}, "isotropic_coupling_MHz": {"r²SCAN": -48.3, "LAK": -50.2, "HSE06": -55.1}, "principal_values_MHz": {"r²SCAN": [-41.6, -41.8, -61.5], "LAK": [-43.2, -43.4, -63.9], "HSE06": [-47.7, -47.9, -69.8]}}, {"nucleus": "¹⁷O of atom 165", "neighbours_(and_how_many_O_each_metal_has)": "In at 2.06 Å (5 O), In at 2.07 Å (5 O), In at 2.14 Å (5 O)", "from_the_defect_Å": 1.8, "in_the_perfect_film": "In at 2.08 Å (5 O), In at 2.21 Å (6 O), In at 2.23 Å (7 O), In at 2.40 Å (6 O)", "moved_from_there_Å": 1.71, "spin_in_s,_p_and_d": {"r²SCAN": "0.005 0.030 0.000", "LAK": "0.006 0.035 0.000", "HSE06": "0.006 0.029 0.000"}, "isotropic_coupling_MHz": {"r²SCAN": -46.8, "LAK": -52.4, "HSE06": -52.7}, "principal_values_MHz": {"r²SCAN": [-40.5, -41.2, -58.6], "LAK": [-45.8, -46.3, -65.0], "HSE06": [-46.3, -46.8, -65.0]}}, {"nucleus": "¹¹⁵In of atom 49", "neighbours": "O at 2.07, 2.09, 2.11, 2.13 and 2.36 Å; nearest metal In at 3.26 Å", "from_the_defect_Å": 1.96, "in_the_perfect_film": "O at 2.08, 2.13, 2.14, 2.21, 2.22 and 2.25 Å; nearest metal In at 3.22 Å", "moved_from_there_Å": 0.14, "spin_in_s,_p_and_d": {"r²SCAN": "0.015 0.012 0.006", "LAK": "0.014 0.012 0.007", "HSE06": "0.018 0.014 0.007"}, "isotropic_coupling_MHz": {"r²SCAN": 442, "LAK": 405, "HSE06": 487}, "principal_values_MHz": {"r²SCAN": [423, 427, 476], "LAK": [383, 387, 445], "HSE06": [466, 470, 526]}}, {"nucleus": "¹¹⁵In of atom 19", "neighbours": "O at 2.08, 2.08, 2.14, 2.18 and 2.29 Å; nearest metal In at 3.11 Å", "from_the_defect_Å": 3.27, "in_the_perfect_film": "O at 2.03, 2.10, 2.13, 2.40, 2.45 and 2.51 Å; nearest metal In at 3.29 Å", "moved_from_there_Å": 0.36, "spin_in_s,_p_and_d": {"r²SCAN": "0.006 0.004 0.001", "LAK": "0.006 0.004 0.001", "HSE06": "0.006 0.004 0.001"}, "isotropic_coupling_MHz": {"r²SCAN": 178, "LAK": 171, "HSE06": 171}, "principal_values_MHz": {"r²SCAN": [174, 175, 187], "LAK": [166, 166, 180], "HSE06": [167, 167, 180]}}, {"nucleus": "¹¹⁵In of atom 27", "neighbours": "O at 2.10, 2.15, 2.16, 2.19, 2.36 and 2.36 Å; nearest metal In at 3.12 Å", "from_the_defect_Å": 4.72, "in_the_perfect_film": "O at 2.11, 2.14, 2.16, 2.20, 2.24, 2.55 and 2.64 Å; nearest metal In at 3.15 Å", "moved_from_there_Å": 0.15, "spin_in_s,_p_and_d": {"r²SCAN": "0.005 0.002 0.001", "LAK": "0.005 0.002 0.001", "HSE06": "0.005 0.002 0.001"}, "isotropic_coupling_MHz": {"r²SCAN": 163, "LAK": 129, "HSE06": 144}, "principal_values_MHz": {"r²SCAN": [161, 161, 168], "LAK": [127, 127, 134], "HSE06": [141, 141, 148]}}], "ESR_pattern's_standard_deviation_mT": {"whole": {"r²SCAN": 408.7, "LAK": 429.9, "HSE06": 462.7}, "without_the_nucleus_that_adds_most": {"r²SCAN": 64.0, "LAK": 54.4, "HSE06": 62.8}}, "run_times": ["r²SCAN single point with spin, and hyperfine couplings, in VASP (180 atoms): 1,981 s on 16 vCPUs (AMD EPYC).", "LAK single point with spin, and hyperfine couplings, in VASP (180 atoms): 3,999 s on 16 vCPUs (AMD EPYC).", "HSE06 single point with spin, and hyperfine couplings, in VASP (180 atoms): 4,176 s on 32 vCPUs (Intel Xeon)."]}